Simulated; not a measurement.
{"formula": "C6H4BrNO3", "space_group": "P2_1/c", "property": "orbital make-up of the electronic states", "method": {"name": "r²SCAN+rVV10, with Löwdin's projections of the states", "program": "our DFT code", "known_error": "In our tests on 61 crystals, our DFT code and VASP agreed within 0.05 eV on a centre and 1 point on a share nine times in ten, but another choice of orbitals often changes a share by 10 to 60% of itself, and typically moves a centre by 0.1 eV, or by 0.3 for an early metal's d and 0.7 for a metal's p."}, "notes": ["Our DFT code projects the states on free atoms' orbitals, made orthogonal by Löwdin's method, and our own script averages over energy, so counts and shares are approximate.", "A shell's centre is the mean energy of the middle 80% of its filled states, over all its element's atoms, and its marks are the means around their 10% and 90% points. Its count includes its share of the bonds, so a formally empty shell has one too.", "What a shell has below the lowest energy that is counted, as in the 2s bands of N, O and F, is left out, so its count can be short.", "Energies are from the valence-band top, and states are counted down to −12 eV. A shell may have gaps between its marks, so its centre is a mean and needn't be a level. Weight in a distant band can pull a mark far out, and the centre too.", "The shares of the highest filled and the lowest empty state are means over any states that are degenerate with them. Those within 0.3 eV can differ, since a flatter band nearby can outweigh that state.", "The rest of the states lies in shells that aren't named, such as most elements' outer s, or in no orbital, as between the atoms.", "These states are calculated without spin–orbit coupling, which would split Br 4p."], "caution": "The crystal's structure or ground state is in some doubt; see the notes after the results.", "structure": {"cell": {"a": 7.003, "b": 10.728, "c": 9.633, "beta": 106.72}, "sites": [["C", "4e", 0.0532, 0.103, 0.2247], ["C", "4e", 0.0631, 0.512, 0.7883], ["C", "4e", 0.1967, 0.0019, 0.4279], ["C", "4e", 0.2597, 0.1243, 0.4413], ["C", "4e", 0.3849, 0.1887, 0.5593], ["C", "4e", 0.4257, 0.188, 0.063], ["H", "4e", 0.018, 0.094, 0.7597], ["H", "4e", 0.2425, 0.5676, 1.0122], ["H", "4e", 0.3742, 0.1214, 0.9763], ["H", "4e", 0.4473, 0.1329, 0.6556], ["O", "4e", 0.1698, 0.1872, 0.3137], ["O", "4e", 0.3712, 0.7007, 0.2021], ["O", "4e", 0.435, 0.5192, 0.3059], ["N", "4e", 0.4539, 0.6345, 0.3079], ["Br", "4e", 0.0926, 0.6592, 0.4555]], "relaxed_in": "r²SCAN+rVV10", "starting_structure": "a measured one from the Crystallography Open Database"}, "values": {"filled_shells": {"C 2p": {"electrons_per_atom": 2.6, "centre_eV": -5.32, "lower_mark_eV": -9.6, "upper_mark_eV": -1.3}, "H 1s": {"electrons_per_atom": 0.7, "centre_eV": -6.65, "lower_mark_eV": -9.9, "upper_mark_eV": -4.8}, "O 2p": {"electrons_per_atom": 4.3, "centre_eV": -4.41, "lower_mark_eV": -9.1, "upper_mark_eV": -1.5}, "N 2p": {"electrons_per_atom": 1.9, "centre_eV": -8.03, "lower_mark_eV": -8.5, "upper_mark_eV": -6.5}, "Br 4p": {"electrons_per_atom": 4.9, "centre_eV": -3.19, "lower_mark_eV": -6.6, "upper_mark_eV": -1.7}}, "shares_within_0.3_eV_of_the_valence_band_top_percent": {"C 2p": 73, "Br 4p": 15, "O 2p": 10, "N 2p": 1, "the rest": 1}, "shares_within_0.3_eV_of_the_conduction_band_bottom_percent": {"C 2p": 47, "O 2p": 32, "N 2p": 16, "Br 4p": 2, "the rest": 3}, "shares_of_the_highest_filled_state_percent": {"C 2p": 76, "Br 4p": 14, "O 2p": 8, "N 2p": 1, "the rest": 1}, "shares_of_the_lowest_empty_state_percent": {"C 2p": 50, "O 2p": 31, "N 2p": 14, "Br 4p": 2, "the rest": 3}}, "ground_state": {"method": "r²SCAN+rVV10", "program": "our DFT code", "energy_above_hull_meV_per_atom": 561, "magnetic_order": "none"}, "notes_on_the_results": {"notes": ["The remaining notes are on the crystal's structure and ground state.", "Its volume ends 8% smaller than in the measured structure from which it began. The calculation leaves out thermal and zero-point expansion.", "In our tests on crystals of molecules, so narrow a gap in r²SCAN+rVV10 was typically 25 to 40% narrower than HSE06's, which may itself be too narrow."]}, "run_times": {"this_property": ["Our DFT code, r²SCAN+rVV10 single point with density of states (60 atoms, 36 k-points, 324-point k-mesh for the density of states): 4.4 min on 16 vCPUs (Intel Xeon)."]}}